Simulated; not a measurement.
{"formula": "Sc8AsSe3S4", "space_group": "R-3m", "property": "electric field gradients and quadrupole couplings", "method": {"name": "r²SCAN", "program": "dft", "known_error": "In our tests on 74 crystals, 83 quadrupole couplings of various elements lay typically 10% from the measured ones, and within 25% four times in five, though small ones can be far off."}, "caution": "Some of these results are doubtful; see the notes after them.", "values": {"sites": null}, "structure": {"cell": {"a": 7.538, "c": 18.553}, "sites": [["Sc", "6c", 0, 0, 0.2403], ["Sc", "18h", 0.1614, 0.8386, 0.0898], ["As", "3a", 0, 0, 0], ["Se", "9e", 0.5, 0, 0], ["S", "3b", 0, 0, 0.5], ["S", "9d", 0.5, 0, 0.5]], "relaxed_in": "r²SCAN", "starting_structure": "a calculated one from the Alexandria database"}, "ground_state": {"method": "r²SCAN", "program": "dft", "energy_above_hull_meV_per_atom": 32, "magnetic_order": "none"}, "notes_on_the_results": {"notes": ["The gradients are for atoms at rest. Vzz is the tensor's principal value of largest size, in 10²¹ V/m², and η its asymmetry. C_Q is the size of eQVzz/h, for ⁷⁵As, which has spin 3/2 and Q = +311 mb (Stone, IAEA, INDC(NDS)-0833, 2021). A site's number counts its element's sites in the structure's order. None is given as a value, since a gradient at As didn't settle.", "The gradient at As didn't settle, since its Vzz of about +0.21 changes by 0.06 on a coarser mesh of k-points.", "Vzz at other sites: Sc1 −0.01, Sc2 −0.85, Se +2.30, S1 −1.02, S2 −0.80.", "At another element's site that isn't called unsure, a coarser mesh of k-points may change the gradient by up to a quarter, or by 0.04 × 10²¹ V/m² where it is small."]}, "run_times": {"this_property": ["r²SCAN single point with electric field gradients, 2 runs (16 atoms): 10 s (7×7×7 k-mesh) and 20 s (9×9×9 k-mesh) on 16 vCPUs (AMD EPYC)."]}}